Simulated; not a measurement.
{"formula": "La(SO4)Cl", "space_group": "P2_1/c", "property": "electric field gradients and quadrupole couplings", "method": {"name": "r²SCAN", "program": "dft", "known_error": "In our tests on 74 crystals, 83 quadrupole couplings of various elements lay typically 10% from the measured ones, and within 25% four times in five, though small ones can be far off."}, "notes": ["The gradients are for atoms at rest. Vzz is the tensor's principal value of largest size. A coupling is the size of eQVzz/h, for the isotope's tabulated quadrupole moment Q (Stone, IAEA, INDC(NDS)-0833, 2021). A site's number counts its element's sites in the structure's order.", "The remaining notes are on the crystal's structure and ground state.", "The gap in r²SCAN is typically 20 to 30% too narrow, by our tests."], "caution": "Some of these results are doubtful; see the notes after them.", "structure": {"cell": {"a": 6.779, "b": 8.196, "c": 8.654, "beta": 114.05}, "sites": [["La", "4e", 0.1185, 0.1939, 0.2284], ["S", "4e", 0.2763, 0.5823, 0.0647], ["Cl", "4e", 0.231, 0.0348, 0.9709], ["O", "4e", 0.1312, 0.6826, 0.1156], ["O", "4e", 0.1763, 0.5854, 0.8739], ["O", "4e", 0.2841, 0.089, 0.6175], ["O", "4e", 0.4921, 0.6529, 0.1274]], "relaxed_in": "r²SCAN", "starting_structure": "a calculated one from the Materials Project"}, "values": {"sites": {"La": {"Vzz_1e21_V_per_m2": 11.6, "asymmetry": 0.25, "isotope": "139La", "quadrupole_coupling_size_MHz": 57.8, "highest_NQR_line_MHz": 12.3}, "S": {"Vzz_1e21_V_per_m2": 1.47, "asymmetry": 0.94, "isotope": "33S", "quadrupole_coupling_size_MHz": 2.46, "highest_NQR_line_MHz": 1.4}, "Cl": {"Vzz_1e21_V_per_m2": -3.34, "asymmetry": 0.48, "Vzz_axis": "at 61° to its shortest bond (to La)", "isotope": "35Cl", "quadrupole_coupling_size_MHz": 6.61, "highest_NQR_line_MHz": 3.43}, "O1": {"Vzz_1e21_V_per_m2": 13.6, "asymmetry": 0.25, "isotope": "17O", "quadrupole_coupling_size_MHz": 8.43, "highest_NQR_line_MHz": 2.5}, "O2": {"Vzz_1e21_V_per_m2": 13.3, "asymmetry": 0.24, "isotope": "17O", "quadrupole_coupling_size_MHz": 8.22, "highest_NQR_line_MHz": 2.44}, "O3": {"Vzz_1e21_V_per_m2": 13.6, "asymmetry": 0.17, "isotope": "17O", "quadrupole_coupling_size_MHz": 8.39, "highest_NQR_line_MHz": 2.5}, "O4": {"Vzz_1e21_V_per_m2": 13.8, "asymmetry": 0.07, "isotope": "17O", "quadrupole_coupling_size_MHz": 8.52, "highest_NQR_line_MHz": 2.55}}}, "ground_state": {"method": "r²SCAN", "program": "dft", "energy_above_hull_meV_per_atom": 0, "magnetic_order": "none"}, "notes_on_the_results": {"notes": ["By Löwdin's projections, Cl's p orbital along the axis of Vzz holds 1.85 electrons, and the two across it 1.79 each on average. These counts move charge from anions to cations, so they compare only between sites with like neighbours, and to about 0.03 electron. In our tests an imbalance of under 0.2 electron followed the gradient poorly.", "Where the asymmetry is near 1, Vzz's sign and axis say little."]}, "run_times": {"this_property": ["r²SCAN single point with electric field gradients (28 atoms, 96 k-points): 13 s on 16 vCPUs (AMD EPYC).", "r²SCAN single point (28 atoms, 96 k-points): 17 s on 16 vCPUs (AMD EPYC).", "Together these used 8.0 vCPU-minutes."]}}